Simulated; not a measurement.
{"formula": "TlInPuCl6", "space_group": "Pc", "property": "Bader charges", "method": {"name": "r²SCAN+U (U = 1 eV on Pu), with Bader's analysis of the density", "program": "our DFT code", "known_error": "In our tests on over 100 crystals, our DFT code's and VASP's mean charges of an element differed by 0.01 e in the median, and by about 0.3 e at most, in perchlorates, where our DFT code's match a calculation with all the electrons."}, "notes": ["A Bader charge is not an oxidation state: in a salt it's usually smaller, and in an alloy it also counts how the atoms share the space.", "Our own script averages the atoms' charges, and gives any maximum of the density on a bond between two like atoms of a non-metal or metalloid to those atoms.", "The values leave out spin–orbit coupling.", "The remaining notes are on the crystal's structure and ground state.", "An order of f orbitals can distort a crystal far more here than it really does.", "r²SCAN+U can choose the wrong magnetic order, or give one to a crystal that really has none."], "caution": "The crystal's structure or ground state is in some doubt; see the notes after the results.", "values": {"mean_charges_e": {"Tl": 0.81, "In": 0.86, "Pu": 2.28, "Cl": -0.66}, "mean_basin_volumes_Å3": {"Tl": 32.0, "In": 31.3, "Pu": 18.1, "Cl": 31.1}}, "structure": {"cell": {"a": 7.32, "b": 5.755, "c": 14.553, "beta": 118.99}, "sites": [["Tl", "2a", 0, 0.0007, 0], ["In", "2a", 0.32, 0.4333, 0.8295], ["Pu", "2a", 0.6634, 0.2478, 0.1661], ["Cl", "2a", 0.0045, 0.0093, 0.2792], ["Cl", "2a", 0.3201, 0.4785, 0.049], ["Cl", "2a", 0.4311, 0.0043, 0.7178], ["Cl", "2a", 0.5472, 0.0059, 0.9944], ["Cl", "2a", 0.7765, 0.4887, 0.3368], ["Cl", "2a", 0.896, 0.4932, 0.1125]], "relaxed_in": "r²SCAN+U (U = 1 eV on Pu)", "starting_structure": "a calculated one from the Alexandria database"}, "ground_state": {"method": "r²SCAN+U", "program": "our DFT code", "energy_above_hull_meV_per_atom": 155, "magnetic_order": "ferromagnetic", "kind_of_order_is_decided_in_this_method": false}, "notes_on_the_results": {"notes": ["The remaining notes are on the crystal's structure and ground state.", "The crystal's relaxation moved far from the starting structure.", "The crystal's relaxation began in space group P4_2nm with 18 atoms in the primitive cell, and didn't keep that symmetry.", "The ground state's moments on plutonium are the spins alone, without the orbital moments that spin–orbit coupling brings. The real moments on plutonium, and their order, may be quite different, or they may vanish.", "The magnetic order is undecided, since the lowest states are too close to rank with confidence."]}, "run_times": {"this_property": ["Our DFT code, r²SCAN+U single point with Bader charges (18 atoms, 80 k-points, spin-polarised): 86 s on 16 vCPUs (Intel Xeon)."]}}